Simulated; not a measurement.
{"formula": "RbLaMnWO6", "space_group": "P2_1", "property": "relaxed structure and formation energy", "method": {"name": "r²SCAN+U (U = 1.7 eV on Mn and 3 eV on W)", "program": "dft", "known_error": "On oxides and halides with a U in our tests, it missed measured formation enthalpies by 0.03 eV per atom and volumes by 1% on average. Its competing phases and elements may have used any of our builds. Put on one zero, their energies agreed within 0.13 meV per atom in nine of ten, but about one magnetic run in fifty ended in another state."}, "notes": ["A learned potential took the relaxation's first steps, and DFT finished it. No distortion of lower symmetry was looked for, except any that an order of spins or orbitals brings, so the crystal may be unstable against one.", "The values with spin–orbit coupling rest on a further run, with no atom moved and the spins started along c. All the others leave it out.", "The hull is built from a list of measured and predicted phases of these elements, in the same method. Most of those were relaxed by a learned potential and then loosely by DFT, which in a few left the potential's cell as it was.", "The energies of the metals with a U, and of O₂, F₂ and Cl₂, each have a shift that is fitted to measured formation enthalpies.", "A label such as O1 counts that element's sites, in the structure's order.", "The formation energy is relative to bcc Rb, double hcp La, Mn's fitted energy, W's fitted energy and O₂'s fitted energy.", "Our list of phases has no other structure of this formula, so none was compared.", "The relaxed crystal is itself among the listed phases, one from the Materials Project.", "Its gap is called direct or indirect in the zone of the magnetic cell, which is twice as large as the crystal's primitive cell and folds its bands.", "The formation energy isn't corrected for spin–orbit coupling.", "In our tests on oxides of divalent Mn or Ni, the gap in r²SCAN with a U was mostly too narrow, by up to 1.8 eV.", "r²SCAN+U can choose the wrong magnetic order, or give one to a crystal that really has none."], "caution": "Some of these results are doubtful; see the notes after them.", "values": {"formation_energy_eV_per_atom": -2.679, "energy_above_hull_meV_per_atom": 0, "band_gap_eV": 2.4, "gap_is_direct": false, "least_direct_gap_eV": 2.46, "density_g_per_cm3": 6.96, "volume_Å3_per_atom": 13.34, "magnetic_order": "antiferromagnetic", "kind_of_order_is_decided_in_this_method": true, "net_moment_μB_per_formula_unit": 0.0, "band_gap_with_spin_orbit_eV": 2.36, "dimensions_of_bonding": 3, "is_polar": true, "nearest_neighbours_Å": {"W–O": 1.84, "Mn–O": 2.14, "La–O": 2.45, "Rb–O": 2.75}, "neighbours": {"Rb": "12 O at 2.75 to 3.28 Å [distorted RbO₁₂ cuboctahedron]", "La": "11 O at 2.45 to 3.00 Å [1 more O at 3.27 Å]", "Mn": "6 O at 2.14 to 2.26 Å [MnO₆ octahedron, angles 79 to 101°]", "W": "6 O at 1.84 to 2.04 Å [WO₆ octahedron, uneven bonds, angles 82 to 98°]", "O1 and O2": "1 W at 1.88 to 1.90 Å, 1 Mn at 2.14 to 2.16 Å (W–O–Mn 171 to 175°), 2 La at 2.69 to 2.96 Å and 2 Rb at 2.83 to 2.95 Å", "O3": "1 W at 2.04 Å, 1 Mn at 2.15 Å (W–O–Mn 160°) and 3 La (1 at 2.45, 1 at 2.72 and 1 at 3.00 Å)", "O4": "1 W at 1.84 Å, 1 Mn at 2.26 Å (W–O–Mn 171°) and 4 Rb at 2.75 to 2.99 Å", "O5 and O6": "1 W at 1.95 to 1.97 Å, 1 Mn at 2.16 to 2.18 Å (W–O–Mn 154 to 155°), 2 La at 2.60 to 2.62 Å and 2 Rb at 3.18 to 3.28 Å"}, "shortest_distances_of_other_pairs_Å": {"La–W": 3.42, "Rb–W": 3.46, "Rb–Mn": 3.46, "La–Mn": 3.48, "La–La": 3.96, "Rb–Rb": 3.97}, "lowest_mixture_of_other_formulas": [{"formula": "La2WO6", "space_group": "P2_12_12_1", "share_of_atoms": 0.45, "formation_energy_eV_per_atom": -3.272, "structure_is_from": "the Materials Project"}, {"formula": "Rb2WO4", "space_group": "C2/m", "share_of_atoms": 0.35, "formation_energy_eV_per_atom": -2.306, "structure_is_from": "the Materials Project"}, {"formula": "MnO", "space_group": "Fm-3m", "share_of_atoms": 0.2, "formation_energy_eV_per_atom": -1.97, "structure_is_from": "the Materials Project"}], "energy_above_that_mixture_meV_per_atom": -5}, "structure": {"cell": {"a": 5.712, "b": 5.689, "c": 8.211, "beta": 90.41}, "sites": [["Rb", "2a", 0.2427, 0, -0.0004], ["La", "2a", 0.2416, 0.0173, 0.4988], ["Mn", "2a", 0.2564, 0.5055, 0.7546], ["W", "2a", 0.2445, 0.5031, 0.2526], ["O", "2a", -0.0054, 0.2308, 0.7428], ["O", "2a", 0.0268, 0.2515, 0.2555], ["O", "2a", 0.1869, 0.4928, 0.497], ["O", "2a", 0.2784, 0.5024, 0.03], ["O", "2a", 0.4762, 0.7448, 0.3039], ["O", "2a", 0.5064, 0.7761, 0.6959]], "relaxed_in": "r²SCAN+U (U = 1.7 eV on Mn and 3 eV on W)", "before_relaxation": {"source": "a calculated one from the Materials Project", "space_group": "P2_1", "cell": {"a": 5.768, "b": 5.788, "c": 8.36, "beta": 90.52}, "sites": [["Rb", "2a", 0.2432, 0, 0.0007], ["La", "2a", 0.2454, 0.0413, 0.4999], ["Mn", "2a", 0.2545, 0.5124, 0.7529], ["W", "2a", 0.2428, 0.5071, 0.2555], ["O", "2a", 0.0138, 0.2179, 0.7437], ["O", "2a", 0.0404, 0.2393, 0.2533], ["O", "2a", 0.1801, 0.486, 0.4964], ["O", "2a", 0.2808, 0.5082, 0.0324], ["O", "2a", 0.4633, 0.76, 0.3082], ["O", "2a", 0.4952, 0.7912, 0.6915]]}}, "notes_on_the_results": {"notes": ["Through its 11 O, La shares faces with 2 La, 3 Mn and 3 W, edges with 2 La, 1 Mn and 1 W, and corners with 2 La. Through its 6 O, Mn shares faces with 3 La, an edge with 1 La, and corners with 6 W. Through its 6 O, W shares faces with 3 La, an edge with 1 La, and corners with 6 Mn. That count leaves out Rb.", "In rougher runs, whose k-points may differ, another magnetic order lies only 1.5 meV per Mn above the one that is given, and has a gap in r²SCAN+U that is about 0.3 eV narrower.", "Occupations of the d shells' natural orbitals, out of 1 for each spin, with U = 1.7 eV on Mn and 3 eV on W: Mn, majority 0.99 × 4, 0.98 and minority 0.09 × 2, 0.03 × 3; W, majority 0.40 × 2, 0.35 × 2, 0.33 and minority 0.40 × 2, 0.34 × 2, 0.33."]}, "run_times": {"relaxation_and_ground_state": ["The learned potential PET-OMat, first guess at the structure, which DFT may not use (20 atoms): 16 s on 4 vCPUs (AMD EPYC).", "r²SCAN+U single point (20 atoms, 36 k-points, spin-polarised): 22 s on 4 vCPUs (AMD EPYC).", "r²SCAN+U relaxation, 2 runs (20 atoms, 36 k-points, spin-polarised): 46 s (5 steps) and 50 s (7 steps) on 4 vCPUs (Intel Xeon 6975P-C).", "r²SCAN+U relaxation, 3 runs (spin-polarised): from 39 s (20 atoms, 150 k-points, 2 steps) to 2.2 min (40 atoms, 80 k-points, 4 steps) on 16 vCPUs (AMD EPYC), summing to 3.7 min.", "r²SCAN+U single point, 9 runs (spin-polarised, light settings): from 8 s (40 atoms, 16 k-points) to 26 s (40 atoms, 18 k-points) on 16 vCPUs, summing to 2.6 min.", "r²SCAN+U single point, 3 runs (20 atoms, spin-polarised, light settings): from 34 s (32 k-points) to 38 s (36 k-points) on 4 vCPUs (Intel Xeon), summing to 1.8 min.", "r²SCAN+U single point with band energies (40 atoms, 80 k-points, bands at 58 k-points, spin-polarised): 7 s on one H100 GPU.", "r²SCAN+U single point with band energies, 3 runs (40 atoms, spin-polarised): from 34 s (12 k-points, bands at 14 k-points) to 1.8 min (80 k-points, bands at 29 k-points) on 16 vCPUs (AMD EPYC), summing to 3.8 min.", "r²SCAN+U+SOC single point with band energies (40 atoms, 12 k-points, bands at 14 k-points): 7.9 min on 16 vCPUs (AMD EPYC).", "Together these used 5.1 vCPU-hours and 7 s of an H100."]}}